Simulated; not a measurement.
{"material": "amorphous Al₅₀Hf₃₉Sc₁₁ oxynitride with 47% N", "nominal_atomic_percent": {"Al": 21.08, "Hf": 16.44, "N": 27.19, "O": 30.66, "Sc": 4.64}, "how_its_cells_were_made": "The learned potential PET-MAD-S 1.6 cooled 6 melts of about 101 atoms (starting temperature 4200 to 4500 K) at 91 to 98 K/ps, with its pressure corrected to DFT's, to 45% of their starting temperature, and then to 300 K in a few ps. VASP, in r²SCAN+rVV10 without spin, then relaxed each glass's atoms and volume at 0 K. Springs kept the hot anions from pairing. So fast a quench leaves more disorder than a real glass has, and the composition may really crystallise or unmix.", "cell": "Number 2 of 6. One cell's values scatter about the glass's.", "atoms_in_the_cell": {"Al": 21, "Hf": 17, "N": 27, "O": 31, "Sc": 4}, "structure": {"method": "A learned potential's quench, last relaxed in r²SCAN+rVV10 by our DFT code.", "cubic_cell_side_angstrom": 10.694, "positions_angstrom": {"Al": [[2.72, 1.51, 6.65], [7.18, 2.48, 4.67], [10.19, 8.28, 7.8], [9.87, 2.22, 3.49], [6.64, 3.49, 10.44], [1.28, 9.59, 10.15], [9.35, 4.5, 0.36], [5.65, 1.03, 6.55], [5.07, 1.79, 2.04], [1.29, 4.35, 1.81], [2.28, 8.85, 2.24], [8.54, 4.89, 5.46], [2.89, 5.52, 8.61], [0.2, 6.43, 10.19], [3.67, 4.1, 0.15], [2.74, 4.77, 5.67], [4.43, 3.02, 4.31], [6.28, 4.26, 2.18], [8.89, 8.46, 10.51], [6.76, 7.4, 1.99], [10.55, 5.13, 7.77]], "Hf": [[2.54, 8.95, 6.98], [4.17, 7.75, 9.95], [7.73, 5.84, 8.23], [5.18, 9.5, 4.35], [8.07, 7.87, 5.27], [6.97, 9.4, 8.7], [8.79, 0.1, 6.04], [9.98, 7.01, 2.61], [3.8, 6.34, 3.25], [4.84, 3.57, 7.64], [0.69, 10.02, 4.58], [3.75, 0.43, 9.44], [5.24, 6.87, 6.58], [1.13, 2.54, 9.62], [7.92, 10.34, 3.0], [10.56, 2.74, 6.34], [2.14, 1.47, 1.7]], "N": [[9.03, 4.19, 7.25], [9.35, 6.3, 4.4], [2.1, 3.26, 0.61], [4.28, 1.43, 7.75], [1.29, 2.12, 7.63], [3.93, 8.5, 3.0], [6.02, 2.9, 3.35], [7.46, 0.64, 4.68], [8.82, 3.32, 4.54], [0.92, 4.72, 6.28], [7.16, 6.06, 6.18], [10.66, 5.57, 1.22], [3.89, 0.88, 0.76], [10.51, 1.13, 4.92], [2.65, 8.75, 0.43], [5.93, 0.01, 2.52], [9.33, 9.34, 4.41], [8.22, 10.1, 10.16], [6.27, 2.77, 6.3], [10.66, 8.25, 9.71], [5.07, 9.68, 9.53], [0.71, 8.55, 6.35], [8.52, 7.83, 1.5], [3.9, 5.31, 7.05], [0.88, 0.71, 10.63], [5.22, 3.43, 0.86], [6.46, 4.28, 8.79]], "O": [[4.27, 4.8, 4.46], [2.73, 5.38, 2.0], [10.01, 3.04, 10.32], [5.72, 7.26, 8.4], [3.95, 8.23, 5.73], [9.33, 1.5, 7.39], [9.83, 6.66, 7.28], [1.64, 10.46, 2.82], [0.6, 2.99, 2.75], [1.13, 5.4, 9.05], [2.23, 10.03, 8.66], [9.38, 5.55, 9.61], [3.27, 3.65, 9.07], [5.61, 7.83, 0.74], [9.08, 1.15, 2.19], [2.89, 7.4, 8.33], [6.88, 8.34, 3.55], [2.3, 6.24, 4.63], [7.57, 2.1, 9.95], [7.97, 7.62, 9.24], [5.92, 5.94, 2.61], [3.74, 5.79, 10.2], [3.24, 2.95, 5.7], [6.34, 8.7, 5.99], [8.7, 9.01, 7.12], [7.73, 4.31, 1.02], [2.25, 10.66, 5.86], [7.01, 0.34, 7.44], [3.53, 2.17, 3.04], [0.9, 8.06, 3.1], [4.72, 0.5, 5.19]], "Sc": [[0.52, 6.6, 5.43], [7.76, 2.59, 7.94], [4.82, 9.71, 1.21], [9.17, 1.1, 0.09]]}}, "density": {"method": "The volume that VASP's r²SCAN+rVV10 gave after the learned potential's quench.", "known_error": "It was 4% from the measured density (root mean square) in 45 oxide glasses and dense films.", "g_per_cm3": 6.32}, "thermal_conductivity": {"method": "Calculated by the harmonic theory of Allen and Feldman, in r²SCAN+rVV10 without spin, by our plane-wave PAW DFT code. That relaxed the cell's atoms again at its volume, to 0.003 eV/Å, and found its force constants by perturbation theory, at 500 eV and Γ. They were interpolated to 4×4×4 wavevectors, with the long-ranged forces of the Born charges. A mode's diffusivity sums its couplings to the others by the heat flux, and we gave that sum's delta function a Gaussian's standard deviation of 1.3 meV, which is four spacings of the lower half of the modes. The modes have Bose–Einstein statistics, and the structure is frozen at every temperature. Anharmonicity, the long free paths of sound waves, any electrons' heat and a film's interfaces are left out.", "known_error": "It usually reads low, and it failed its check on films. For about 55 bulk oxide glasses at room temperature, it gave a median 0.8 of the measured value, and 0.65 to 1.1 for eight in ten. About a quarter of those were measured as diffusivities, which we multiplied by our own heat capacities. For 19 oxide and nitride films the median was 0.8 too, but that range was 0.5 to 1.6, and it predicted the changes between one laboratory's films no better than assuming none. In–Zn and In–Ga–Zn oxides read 0.45 to 0.75, and no oxide of Hf or Zr could be checked. Other temperatures are nearly unchecked, and the cold values can be much lower still, as Si₃N₄'s was at 100 K.", "at_300_k_w_per_m_k": 0.851, "along_x_y_and_z_at_300_k_w_per_m_k": [0.874, 0.845, 0.835], "by_temperature_w_per_m_k": {"100 K": 0.359, "150 K": 0.532, "200 K": 0.67, "250 K": 0.774, "300 K": 0.851, "400 K": 0.952, "500 K": 1.01, "600 K": 1.05}}, "dielectric_response": {"method": "Perturbation theory in r²SCAN+rVV10 by our DFT code, on a shifted 2×2×2 mesh, with the ions' part from the harmonic modes at Γ. One soft mode can dominate that part in a cell.", "known_error": "These weren't themselves checked against measurements. In 356 oxide cells both constants were a median 2% above those of a method in VASP, whose static constant erred by about 25% against measured oxides. That one was 1.6 to 1.8 times too high for five of nine films with much La or Zr, and only 0.4 to 0.6 of the four highest measured constants, those of Nb₂O₅, SrTa₂O₆, LaLuO₃ and a bismuth borate.", "electronic_dielectric_constant": 4.68, "static_dielectric_constant": 18.2, "mean_born_charges_e": {"Al": 2.82, "Hf": 4.51, "N": -2.83, "O": -2.36, "Sc": 3.38}}, "run_times": ["r²SCAN+rVV10 relaxation, perturbation theory with a field and Allen–Feldman sums in our DFT code (100 atoms): 703 s on 16 vCPUs (AMD EPYC)."]}